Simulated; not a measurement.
{"formula": "Ba2HfSe2S2", "space_group": "I4/mmm", "property": "point defect", "of": {"defect": "Tb on Ba's site"}, "method": {"name": "HSE06 supercell at one k-point, with the atoms held where r²SCAN+rVV10 left them after a search in PBEsol, and corrected for its size, with the 4f electrons of Tb held in the core, as many as Tb³⁺ has", "program": "VASP 6.6.1, with our DFT code for the band gap and the permittivities, and pydefect 0.10.1 for the correction", "known_error": "This sort of defect wasn't checked systematically, but donors' levels deeper than 0.1 eV were 0.3 eV from measured ones on average, and anion vacancies' 0.5 eV; any level at which the 4f shell of Tb gains or loses an electron is missing, and so is any charge that needs one."}, "notes": ["Charges from +1 to −1 were calculated, in a supercell of 56 atoms whose images lie 9.9 Å apart. There, at one mean-value k-point, away from Γ, VASP relaxed twelve defect structures with PBEsol, and then, with r²SCAN+rVV10, the best at each charge that the defect held. A relaxation stops, often at its first step in the second functional, once it is predicted to gain under 4 meV more in the first or 8 meV in the second, and that gain is counted. One that runs out of steps may have up to 50 meV left. The size correction (after Kumagai and Oba) uses a static permittivity of 17 to 30 by axis.", "The remaining notes are on the crystal's structure and ground state.", "With spin–orbit coupling a gap in r²SCAN+rVV10 is usually too narrow, so it needn't be nearer the real one than the gap without."], "caution": "Some of these results are doubtful; see the notes after them.", "values": {"stable_charges": null, "transition_levels": null}, "structure": {"cell": {"a": 4.939, "c": 16.352}, "sites": [["Ba", "4e", 0, 0, 0.3611], ["Hf", "2a", 0, 0, 0], ["Se", "4e", 0, 0, 0.1644], ["S", "4c", 0, 0.5, 0]], "relaxed_in": "r²SCAN+rVV10", "starting_structure": "a calculated one from the Alexandria database"}, "ground_state": {"method": "r²SCAN+rVV10", "program": "our DFT code", "energy_above_hull_meV_per_atom": 0, "magnetic_order": "none"}, "notes_on_the_results": {"notes": ["VASP then ran HSE06 on two of the defect's structures and on the perfect cell, with the atoms held. Those are the states that were stable in r²SCAN or might become so, and the hybrid hasn't tested any other charge. The valence-band top is the perfect cell's highest level, moved by r²SCAN's step from its k-point to the true top, and the gap of 1.4 eV is HSE06's by our DFT code. These values leave out spin–orbit coupling, which narrows the ground state's gap by 0.11 eV.", "Its levels in HSE06 aren't settled, since not every run finished soundly.", "Counting from the valence-band top, the study from r²SCAN+rVV10's energies, in the same gap, has (+1/0) shallow, under 0.01 eV from the conduction-band bottom by a hydrogen-like model.", "These further numbers aren't settled. HSE06 has only a state at a charge of +1, and so no level.", "The remaining notes are on the crystal's structure and ground state.", "At its size, the gap in r²SCAN+rVV10 is typically 20 to 40% too narrow, by our tests, and can be under half the real one."]}, "run_times": {"this_property": ["Our DFT code, r²SCAN single point, 2 runs (7 atoms): 9 s (75 k-points) and 11 s (243 k-points) on 4 vCPUs (AMD EPYC).", "Our DFT code, r²SCAN single point with band energies, 2 runs (7 atoms, 147 k-points): 10 s (bands at 7 k-points) and 16 s (bands at 65 k-points) on 4 vCPUs (AMD EPYC).", "Our DFT code, HSE06 single point with band energies (7 atoms, 72 k-points, bands at 1 k-point): 33 s on 16 vCPUs (AMD EPYC).", "Our DFT code, r²SCAN single point with band energies (7 atoms, 147 k-points, bands at 4 k-points): 15 s on 4 vCPUs (Intel Xeon).", "Our DFT code, r²SCAN DFPT Γ-point phonons, permittivity and Born charges with their ground state (7 atoms, 147 k-points, further k-points of its own for the field's response): 24 s on 16 vCPUs (AMD EPYC).", "pydefect, finite-size charge corrections, 15 runs: 2 to 3 s each on 4 vCPUs, summing to 35 s.", "Its runs, timed or not, include those on the perfect crystal, and the semilocal search for the defect's structures."]}}